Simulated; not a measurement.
{"fragment": "BF", "formula": "BF", "face": "Ru(0001)", "about": "Part of a network of reactions for the thermal atomic layer deposition of Ru on itself. The slab was cut from the crystal at rev-vdW-DF2's lattice (a = 2.711, c = 4.276 Å), and is 6.4 Å thick, with its lowest 50% of atoms held. In rev-vdW-DF2's tests of this slab with Cl, CO and an adatom, a finer k-mesh than the energies' moved an energy of adsorption by up to 0.01 eV (0.5%), a wider cell (where the site was the same) by 0.01 eV (0.6%), and more held layers by 0.07 eV (3.3%), where the percentages are of those energies' mean size.", "method": "Plane-wave PAW DFT. rev-vdW-DF2 made the structures and vibrations, from starts that learned potentials proposed, and r²SCAN+rVV10, optB88-vdW and RPBE are single points on those structures. optB88-vdW is close kin to rev-vdW-DF2, so their agreement shows little, and RPBE has no dispersion, so it binds large fragments too weakly. A star marks what is adsorbed. Each fragment is alone in its cell on a clean face, where a film that grows is crowded and rough. Energies are electronic, with no zero-point energy unless they say so. The slab is Ru64, with its lowest 32 atoms held, in a cell of 1.02 nm² by 22.5 Å, with a dipole correction. Its k-mesh is 2×2 shifted for structures and 3×3 shifted for energies, which are extrapolated from a Gaussian smearing of 0.2 eV. Each energy had a search for lower electronic states. rev-vdW-DF2's also tested for a magnet, and the other methods have spin only where it found one. Free molecules and solids were relaxed in rev-vdW-DF2 too, in cells and meshes of their own, and each method has one cutoff for them and the slab. Atoms count as bonded within 1.22 times the sum of their covalent radii plus 0.1 Å, and hollows of different stacking aren't told apart. Wavenumbers are with the slab held still, so by the reduced mass the stretch of a bond to one of its atoms is too low, by up to about half where that atom is much the lighter.", "search": "The learned potential PET-MAD relaxed 40 starts, which were made by docking it at random sites. It then tried 16 changes to the lowest. Another learned potential relaxed 48 more starts. DFT relaxed 2 of the proposed structures.", "known_errors": ["Against 9 binding energies of H, O and small molecules on Ru, Rh and Ir, derived from measurements, the mean absolute error was 0.33 eV (29% of the mean size) in rev-vdW-DF2, 0.49 (43%) in r²SCAN+rVV10, 0.33 (29%) in optB88-vdW and 0.29 (25%) in RPBE. In rev-vdW-DF2, all of them were too strong. RPBE's error is mostly that of NH₃ and two alkanes, which it binds too weakly or not at all. In rev-vdW-DF2, 7 differences between them of over 0.2 eV (0.61 on average) were 25% off, and 100% had the right sign. So rev-vdW-DF2 missed our pass mark (0.2 eV and 25%, with differences under 50% off and 85% right in sign). Trends between faces are barely tested. No measured case had a halogen, a precursor or a large ligand, or was on Mo or a compound.", "A random 75 early fragments were searched again, about three times as hard and from another seed. In rev-vdW-DF2 that found a state over 0.1 eV lower (3% of a mean formation energy) in 6 of them, by at most 0.8 eV. The larger ones among them had had about 50 to 65 starts on PET-MAD, where later ones have 112."], "formation_energy_eV": {"reaction": "BH3(g) + HF(g) → BF* + 2 H2(g)", "rev-vdW-DF2": -2.91, "r²SCAN+rVV10": -3.04, "optB88-vdW": -2.84, "RPBE": -2.45, "range": "0.59 eV, 21% of their mean size (0.20 eV without RPBE)", "signs": "agree"}, "in_rev-vdW-DF2": {"bonded": "B to 3 Ru", "bonds_to_the_slab_Å": {"B1–Ru(s)": [2.15, 2.16, 2.17]}, "own_bonds_Å": {"B1–F2": 1.32}, "bader_charge_e": -0.04, "bader_charges_e": {"B1": 0.8, "F2": -0.83}, "work_function_eV": {"clean": 5.3, "with_it": 5.52}, "d_band_centre_of_the_bonded_atoms_when_clean_eV": -1.46, "largest_move_of_a_slab_atom_Å": 0.08, "wavenumbers_cm-1": "124 125 277 289 316 1240", "poses_and_their_eV_above_it_on_the_structures_mesh": [["B to 3 Ru", 0.0], ["B to 3 Ru", 0.12]], "structure_Å": "B1 0.00 0.00 1.48; F2 -0.01 0.01 2.80; Ru(s) -1.41 -0.80 0.05; Ru(s) 1.39 -0.80 0.05; Ru(s) -0.01 1.63 0.05"}, "run_times": ["a search for a fragment's poses with the learned potential PET-MAD (66 atoms): 115 s on 16 vCPUs (Intel Xeon).", "relaxations with a learned potential, and not DFT (66 atoms): 6 s on one shared H100.", "rev-vdW-DF2 relaxation of a slab, 3 runs (64 to 66 atoms): 29 to 48 s each on 16 vCPUs (AMD EPYC).", "rev-vdW-DF2 single point on a slab, with a search for lower electronic states, 3 runs (64 to 66 atoms): 16 to 310 s each on 16 vCPUs (AMD EPYC).", "r²SCAN+rVV10 single point on a slab, with a search for lower electronic states, 2 runs (64 to 66 atoms): 130 to 264 s each on 16 vCPUs (AMD EPYC, Intel Xeon).", "optB88-vdW single point on a slab, with a search for lower electronic states, 2 runs (64 to 66 atoms): 32 to 58 s each on 16 vCPUs (AMD EPYC).", "RPBE single point on a slab, with a search for lower electronic states, 2 runs (64 to 66 atoms): 24 to 91 s each on 16 vCPUs (AMD EPYC, Intel Xeon).", "rev-vdW-DF2 force constants of an adsorbate by finite differences in the DFT code (66 atoms): 208 s on 16 vCPUs (Intel Xeon)."]}